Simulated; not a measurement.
{"formula": "BaLa2Zn", "space_group": "P4/mmm", "property": "electric field gradients and quadrupole couplings", "method": {"name": "r²SCAN", "program": "dft", "known_error": "These runs use the DFT code's usual PAW data, as the ground state did."}, "notes": ["The gradients are for atoms at rest. Vzz is the tensor's principal value of largest size. A coupling is the size of eQVzz/h, for the isotope's tabulated quadrupole moment Q (Stone, IAEA, INDC(NDS)-0833, 2021).", "The gradients are those of the magnetic state, whose order, uneven filling of the orbitals or slight distortion can give a site a gradient or an asymmetry that the structure's symmetry forbids. Where it makes a site's atoms differ, the largest is given. An NQR line leaves out the hyperfine field of that order, which would split it."], "caution": "Some of these results are doubtful; see the notes after them.", "structure": {"cell": {"a": 3.896, "c": 10.029}, "sites": [["Ba", "1a", 0, 0, 0], ["La", "2h", 0.5, 0.5, 0.3394], ["Zn", "1b", 0, 0, 0.5]], "relaxed_in": "r²SCAN", "starting_structure": "a calculated one from the Alexandria database"}, "values": {"sites": {"Ba": {"Vzz_1e21_V_per_m2": -8.81, "asymmetry": 0.0, "isotope": "137Ba", "quadrupole_coupling_size_MHz": 50.3, "highest_NQR_line_MHz": 25.1}, "La": {"Vzz_1e21_V_per_m2": 9.4, "asymmetry": 0.0, "Vzz_axis": "along c (towards a neighbouring La)", "isotope": "139La", "quadrupole_coupling_size_MHz": 46.8, "highest_NQR_line_MHz": 10.0}, "Zn": {"Vzz_1e21_V_per_m2": 0.49, "asymmetry": 0.0, "isotope": "67Zn", "quadrupole_coupling_size_MHz": 1.46, "highest_NQR_line_MHz": 0.438}}}, "ground_state": {"method": "r²SCAN", "program": "dft", "energy_above_hull_meV_per_atom": null, "magnetic_order": "antiferromagnetic"}, "notes_on_the_results": {"notes": ["At Ba and Zn, a coarser mesh of k-points may change the gradient by up to a quarter, or by 0.04 × 10²¹ V/m² where it is small.", "The remaining notes are on the crystal's structure and ground state.", "DFT often gives a metal weak moments that the real one lacks, so this one's may not be real.", "We don't give the energy above the hull, which is in doubt."]}, "run_times": {"this_property": ["r²SCAN single point with electric field gradients (8 atoms, 1,280 k-points, spin-polarised): 6.5 min on 4 vCPUs (Intel Xeon).", "r²SCAN single point with electric field gradients on a coarser k-mesh as a check (8 atoms, 640 k-points, spin-polarised): 90 s on 4 vCPUs (Intel Xeon).", "Together these used 32 vCPU-minutes."]}}